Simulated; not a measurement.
{"series": "Loss of Et from GeEtₙ as a radical, in the gas", "what_changes": "the number of ligands, n", "about": "These values are gathered from the members' own records, and the series may have further members that aren't given here. A pair of members is compared in the methods that have both. The methods disagree on it if two put it in opposite orders, each by more than any stated margin, and it's otherwise too close to tell if one is within that margin. Signs are counted likewise. A percentage is null where the mean size is within the margin. Agreement between methods doesn't show that they're right.", "quantities": [{"quantity": "the reaction's enthalpy at 298 K, in kJ/mol", "methods_and_checks": ["Single points, in Gaussian bases, on PBE0-D3(BJ) structures, with shared vibrational and spin–orbit terms. CCSD(T) is in a triple-zeta basis, with MP2's correction to quadruple zeta. A member may never have been made. The check that follows covers only the members that are marked as within it. On 36 measured main-group bond enthalpies (nearly all to H, halogens or alkyls, and none of them to Ga or In), ωB97M-V is off by a mean of 10 kJ/mol (3.1%), and passes the marks that were set beforehand."], "members": [{"member": "GeEt4", "note": "It's within the check.", "ωB97M-V": 319.7, "PBE0-D3(BJ)": 307.9, "r²SCAN-D4": 289.8, "ωB97M(2)": 327.3, "CCSD(T)": 325.2}, {"member": "GeEt3", "note": "It's within the check.", "ωB97M-V": 187.3, "PBE0-D3(BJ)": 194.6, "r²SCAN-D4": 188.2, "ωB97M(2)": 195.3, "CCSD(T)": 190.2}, {"member": "GeEt2", "note": "It's within the check.", "ωB97M-V": 254.4, "PBE0-D3(BJ)": 247.4, "r²SCAN-D4": 234.2, "ωB97M(2)": 261.4, "CCSD(T)": 256.7}, {"member": "GeEt", "note": "It's within the check.", "ωB97M-V": 227.1, "PBE0-D3(BJ)": 225.3, "r²SCAN-D4": 215.2, "ωB97M(2)": 231.4, "CCSD(T)": 226.0}], "agreement": {"margin": 4.0, "all methods": {"on_each_member's_sign": {"agree": 4, "disagree": 0}, "on_each_pair's_order": {"agree": 6, "disagree": 0}}, "PBE0-D3(BJ) against ωB97M-V": {"on_each_member's_sign": {"agree": 4, "disagree": 0}, "on_each_pair's_order": {"agree": 6, "disagree": 0}, "mean_difference": -3.33, "mean_absolute_difference_as_percent_of_the_mean_size": 2.8, "mean_absolute_difference_in_changes_between_members_as_percent_of_their_mean_size": 14.7}, "r²SCAN-D4 against ωB97M-V": {"on_each_member's_sign": {"agree": 4, "disagree": 0}, "on_each_pair's_order": {"agree": 6, "disagree": 0}, "mean_difference": -15.3, "mean_absolute_difference_as_percent_of_the_mean_size": 6.4, "mean_absolute_difference_in_changes_between_members_as_percent_of_their_mean_size": 23.7}, "ωB97M(2) against ωB97M-V": {"on_each_member's_sign": {"agree": 4, "disagree": 0}, "on_each_pair's_order": {"agree": 6, "disagree": 0}, "mean_difference": 6.73, "mean_absolute_difference_as_percent_of_the_mean_size": 2.7, "mean_absolute_difference_in_changes_between_members_as_percent_of_their_mean_size": 2.8}, "CCSD(T) against ωB97M-V": {"on_each_member's_sign": {"agree": 4, "disagree": 0}, "on_each_pair's_order": {"agree": 6, "disagree": 0}, "mean_difference": 2.4, "mean_absolute_difference_as_percent_of_the_mean_size": 1.2, "mean_absolute_difference_in_changes_between_members_as_percent_of_their_mean_size": 4.8}}}, {"quantity": "the length of the bond that breaks, in Å", "methods_and_checks": ["Relaxed in PBE0-D3(BJ), in the DFT code. On 33 measured gas-phase bond lengths, PBE0-D3(BJ) is off by a mean of 0.009 Å (0.5%), and passes the marks that were set beforehand."], "members": [{"member": "GeEt4", "PBE0-D3(BJ)": 1.963}, {"member": "GeEt3", "PBE0-D3(BJ)": 1.976}, {"member": "GeEt2", "PBE0-D3(BJ)": 1.995}, {"member": "GeEt", "PBE0-D3(BJ)": 1.99}]}]}